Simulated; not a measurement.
{"formula": "CuSBr", "space_group": "P-3m1", "property": "optical response and colour of a metal", "method": {"name": "r²SCAN+rVV10", "program": "dft", "known_error": "In our tests on 21 metals, its reflectance near 633 nm missed the measured one by 4 percentage points in the median, but by 19 to 28 in copper, TiN and AuAl₂, and in an earlier test by 38 in VN."}, "notes": ["The spectrum is that of independent particles, without local fields or spin–orbit coupling. The free electrons' damping isn't calculated, but taken as 0.1 eV. The transitions between bands are smeared by 0.1 eV, and their lifetimes, which would smooth peaks and dips, are left out.", "A reflectance is a flat surface's at normal incidence, and the colour is that of its mirror reflection in daylight. They and ε are means over polarisations. The film is free-standing and has that mean ε, and the sunlight is AM1.5G. The sphere is far smaller than the wavelength, and a value for a range is a mean over photon energy. The dip is the lowest clear local minimum from 390 to 750 nm, and its place is only rough.", "r²SCAN+rVV10 puts the filled d bands of Cu too high, so any transitions from them begin too low, in a true metal by some tenths of an eV. Local fields would change ε most for light polarised perpendicular to its layers.", "The lowest plasmon is taken as the first energy at which ε₁ rises through zero with an ε₂ under 2, or under 5 if that zero is sharp. The strongest peak of energy loss can lie far higher.", "The remaining notes are on the crystal's structure and ground state.", "r²SCAN binds monovalent Cu in halides too weakly against divalent Cu and the metal, by 0.3 to 0.5 eV for each Cu atom in our tests against measurement. So it makes the real CuCl, CuBr and CuI unstable, and halides with less Cu too stable."], "structure": {"cell": {"a": 3.64, "c": 10.455}, "sites": [["Cu", "2d", "1/3", "2/3", 0.2084], ["S", "2c", 0, 0, 0.0956], ["Br", "2d", "1/3", "2/3", 0.6509]], "relaxed_in": "r²SCAN+rVV10", "starting_structure": "a calculated one from the Alexandria database"}, "values": {"unscreened_plasma_energy_of_free_electrons_eV": 2.16, "least_unscreened_plasma_energy_over_polarisations_eV": 1.45, "polarisation_of_plasmon_and_onset": "across c", "lowest_plasmon_eV": 2.14, "interband_onset_eV": null, "width_of_clear_window_above_plasmon_eV": 0.07, "reflectance_percent": {"450 nm": 10, "550 nm": 5, "633 nm": 65, "650 nm": 72}, "permittivity_at_633_nm": {"ε1": -1.8, "ε2": 0.91}, "dip_in_reflectance": {"wavelength_nm": 550, "reflectance_percent": 5}, "interband_ε2": {"0.5 eV": 34, "0.75 eV": 33, "1 eV": 46, "1.25 eV": 17, "1.5 eV": 5.0, "2 eV": 0.84, "3 eV": 1.6, "5 eV": 3.4}, "plasmonic_quality_−ε1/ε2_at_633_nm": 1.9, "colour_CIELAB": {"L*": 48, "a*": 54, "b*": 16, "C*": 57}, "sunlight_absorbed_by_an_opaque_piece_percent": 48, "daylight_through_a_10_nm_film_percent": 88, "width_of_hyperbolic_range_eV": 0.0, "absorption_of_a_small_sphere_in_water_um2_per_um3": {"400 to 700 nm": 28, "700 to 1350 nm": 11}, "mean_interband_ε2_from_800_to_2500_nm": 28}, "ground_state": {"method": "r²SCAN+rVV10", "program": "dft", "energy_above_hull_meV_per_atom": 12, "magnetic_order": "none"}, "notes_on_the_results": {"notes": ["The free electrons' plasma energy is 2.16 eV (2.4 across c and 1.4 along c). The plasmon is given for light polarised across c, where the crystal conducts best. That polarisation's ε₁ first rises through zero at 0.33 eV, but with an ε₂ of 26 that is too damped to count as a plasmon. The lowest zero that is sharp, or has little loss, is the plasmon at 2.14 eV. By axis, the lowest plasmons are: 2.14 eV (a zero at 0.33 eV is too damped) across c and 2.11 eV (a zero at 0.20 eV is too damped) along c.", "Up to 8 eV, the mean ε₂ of the transitions between bands has local peaks of 46 at 1.0 eV, 4.3 at 3.8 eV, 5.3 at 5.4 eV and 7.1 at 7.3 eV. For light polarised across c, the ε₂ of the transitions between bands is already over 1 at 0.3 eV, the lowest energy that is looked at, so no onset is given. But it falls under 1 higher up. Counting only energies below 5 eV, it stays there longest from 4.03 eV, and that stretch ends at 4.83 eV. It stays under 1 from the plasmon up to 2.21 eV, which is a clear window of 0.07 eV, less than the transitions are smeared by.", "At 633 nm, by axis, ε is −1.6 + 1.2i across c and −2.0 + 0.43i along c. Depending on the polarisation, it reflects 56% across c and 82% along c, a contrast of 27 points by the unrounded values.", "Between 0.5 and 5 eV, a small sphere of it in water absorbs with its most prominent peak at 1.88 eV, where its cross-section for each volume is 254 μm² per μm³ and ε is −3.4 + 0.33i for the polarisation that absorbs most. The sphere's plasmon needs ε₁ near −3.5 and a small ε₂.", "From 5.66 eV to 6.01 eV, ε₁ is negative for one polarisation and positive for another, and that is the widest of several such stretches. But to count as hyperbolic it has to be larger in size than ε₂ in both, and no such range is 0.05 eV wide. Within that stretch it comes nearest at 5.88 eV, where ε is 6.2 + 2.3i across c and −2.6 + 4.6i along c.", "The remaining notes are on the crystal's structure and ground state.", "The crystal's relaxation began in space group C2/m with 6 atoms in the primitive cell, and ended within 0.03 Å of the higher symmetry of space group P-3m1."]}, "run_times": {"this_property": ["r²SCAN+rVV10 single point with independent-particle optics (6 atoms, 576 k-points, 68 bands, k·p interpolation between the k-points): 10 s on 16 vCPUs (AMD EPYC)."]}}